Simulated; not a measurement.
{"formula": "CsAl3P6O20", "space_group": "Aea2", "property": "spin–orbit splittings at the band edges", "method": {"name": "r²SCAN with spin–orbit coupling", "program": "dft", "known_error": "In our tests on 11 semiconductors with no atom heavier than tellurium, r²SCAN's split-off energies were typically 5% under the measured ones (in Carrier and Wei, arXiv:cond-mat/0403409), while its gaps are usually too narrow, and its spin splittings have had only one test against measurement (Sakano et al., arXiv:1205.3005)."}, "notes": ["The bands, and so the gap, were made self-consistent with spin–orbit coupling, with no atom moved.", "The remaining notes are on the crystal's structure and ground state.", "The gap in r²SCAN is typically 20 to 30% too narrow, by our tests."], "values": {"r²SCAN_gap_without_the_coupling_eV": 6.32, "r²SCAN_gap_with_the_coupling_eV": 6.32, "valence_top_at": "Γ", "conduction_bottom_at": "Γ", "valence_spin_splitting_meV": 0, "valence_spin_splitting_coefficient_α_eV_Å": "under 0.05", "conduction_spin_splitting_meV": 0, "conduction_spin_splitting_coefficient_α_eV_Å": "under 0.05"}, "structure": {"cell": {"a": 12.223, "b": 13.335, "c": 10.058}, "sites": [["Cs", "4a", 0, 0, -0.0002], ["Al", "4a", 0, 0, 0.3801], ["Al", "8b", 0.2212, 0.2281, 0.5491], ["P", "8b", 0.0424, 0.3124, 0.0661], ["P", "8b", 0.1953, 0.3669, 0.2701], ["P", "8b", 0.2195, 0.0773, 0.3028], ["O", "8b", 0.0518, 0.4051, 0.9779], ["O", "8b", 0.0709, 0.2278, 0.5745], ["O", "8b", 0.0734, 0.352, 0.215], ["O", "8b", 0.1052, 0.035, 0.2703], ["O", "8b", 0.1257, 0.2344, 0.0292], ["O", "8b", 0.1961, 0.4841, 0.2975], ["O", "8b", 0.2018, 0.3152, 0.4005], ["O", "8b", 0.2216, 0.1126, 0.4446], ["O", "8b", 0.225, 0.3438, 0.6617], ["O", "8b", 0.2407, 0.1489, 0.7012]], "relaxed_in": "r²SCAN", "starting_structure": "a measured one from the Crystallography Open Database"}, "ground_state": {"method": "r²SCAN", "program": "dft", "energy_above_hull_meV_per_atom": 4, "magnetic_order": "none"}, "notes_on_the_results": {"notes": ["Without the coupling, neither edge is a threefold level that lies clear of the other bands, so no split-off energy is given.", "Spins at the valence edge: the band's two branches lie within 1 meV of each other. Near Γ they have no splitting that is linear in k, or one with a coefficient under 0.05 eV Å.", "Spins at the conduction edge: the band's two branches lie within 1 meV of each other. Near Γ they have no splitting that is linear in k, or one with a coefficient under 0.05 eV Å."]}, "run_times": {"this_property": ["r²SCAN+SOC single point with band energies (60 atoms, 16 k-points, with a search for the band edges over many further k-points): 3.0 min on 16 vCPUs (AMD EPYC)."]}}